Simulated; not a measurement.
{"formula": "Y8NiGa2", "space_group": "C2/m", "property": "Bader charges", "method": {"name": "r²SCAN, with Bader's analysis of the density", "program": "our DFT code", "known_error": "In our tests on over 100 crystals, our DFT code's and VASP's mean charges of an element differed by 0.01 e in the median, and by about 0.3 e at most, in perchlorates, where our DFT code's match a calculation with all the electrons."}, "notes": ["Sites are numbered by element in the order of the structure's list, and are given only where an element's atoms differ by 0.05 e or more.", "A Bader charge is not an oxidation state: in a salt it's usually smaller, and in an alloy it also counts how the atoms share the space.", "Our own script averages the atoms' charges, and gives any maximum of the density on a bond between two like atoms of a non-metal or metalloid to those atoms.", "Electrons between the atoms, as in an electride, count as an atom's unless the density has a maximum there."], "caution": "The crystal's structure or ground state is in some doubt; see the notes after the results.", "structure": {"cell": {"a": 18.564, "b": 4.913, "c": 6.59, "beta": 103.48}, "sites": [["Y", "4i", 0.089, 0, 0.4532], ["Y", "4i", 0.1531, 0, 0.9827], ["Y", "4i", 0.2896, 0, 0.6754], ["Y", "4i", 0.4756, 0, 0.2111], ["Ni", "2a", 0, 0, 0], ["Ga", "4i", 0.3148, 0, 0.2453]], "relaxed_in": "r²SCAN", "starting_structure": "a calculated one from the Alexandria database"}, "values": {"mean_charges_e": {"Y": 0.96, "Ni": -2.77, "Ga": -2.45}, "charges_of_unlike_sites_e": {"Y1": 0.82, "Y2": 1.08, "Y3": 1.09, "Y4": 0.84}, "mean_basin_volumes_Å3": {"Y": 22.7, "Ni": 35.9, "Ga": 37.4}}, "ground_state": {"method": "r²SCAN", "program": "our DFT code", "energy_above_hull_meV_per_atom": 84, "magnetic_order": "antiferromagnetic"}, "notes_on_the_results": {"notes": ["The remaining notes are on the crystal's structure and ground state.", "DFT often gives a metal weak moments that the real one lacks, so this one's may not be real."]}, "run_times": {"this_property": ["Our DFT code, r²SCAN single point with Bader charges, 2 runs (22 atoms, 180 k-points, spin-polarised): 2.2 to 3.4 min each on 16 vCPUs (AMD EPYC)."]}}